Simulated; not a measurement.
{"formula": "Rh8Al", "space_group": "I4/mmm", "property": "electric field gradients and quadrupole couplings", "method": {"name": "r²SCAN", "program": "dft", "known_error": "In our tests on 74 crystals, none a known magnet or with a U, 83 quadrupole couplings lay typically 10% from the measured ones, but small ones can be far off, and in four salts with nearly degenerate d orbitals Fe's Mössbauer splittings were mostly 1.6 to 3 times too large."}, "notes": ["The gradients are for atoms at rest. Vzz is the tensor's principal value of largest size. A coupling is the size of eQVzz/h, for the isotope's tabulated quadrupole moment Q (Stone, IAEA, INDC(NDS)-0833, 2021). A site's number counts its element's sites in the structure's order.", "The gradients are those of the magnetic state, whose order, uneven filling of the orbitals or slight distortion can give a site a gradient or an asymmetry that the structure's symmetry forbids. Where it makes a site's atoms differ, the largest is given. An NQR line leaves out the hyperfine field of that order, which would split it."], "caution": "Some of these results are doubtful; see the notes after them.", "values": {"sites": {"Rh1": {"Vzz_1e21_V_per_m2": -1.44, "asymmetry": 0.74}, "Rh2": {"Vzz_1e21_V_per_m2": 2.2, "asymmetry": 0.43}, "Al": {"Vzz_1e21_V_per_m2": 0.21, "asymmetry": 0.0, "Vzz_axis": "along c", "isotope": "27Al", "quadrupole_coupling_size_MHz": 0.729, "highest_NQR_line_MHz": 0.219}}}, "structure": {"cell": {"a": 8.06, "c": 3.807}, "sites": [["Rh", "8h", 0.3332, 0.3332, 0], ["Rh", "8i", 0.332, 0, 0], ["Al", "2a", 0, 0, 0]], "relaxed_in": "r²SCAN", "starting_structure": "a calculated one from the Open Quantum Materials Database"}, "ground_state": {"method": "r²SCAN", "program": "dft", "energy_above_hull_meV_per_atom": 72, "magnetic_order": "ferromagnetic", "kind_of_order_is_decided_in_this_method": false}, "notes_on_the_results": {"notes": ["By Löwdin's projections, Al's p orbital along the axis of Vzz holds 0.75 electrons, and the two across it 0.78 each on average. These counts move charge from anions to cations, so they compare only between sites with like neighbours, and to about 0.03 electron. In our tests an imbalance of under 0.2 electron followed the gradient poorly.", "At Rh1 and Rh2, a coarser mesh of k-points may change the gradient by up to a quarter, or by 0.04 × 10²¹ V/m² where it is small.", "The remaining notes are on the crystal's structure and ground state.", "The magnetic order is undecided, since the lowest states are too close to rank with confidence. DFT often gives a metal weak moments that the real one lacks, so this one's may not be real."]}, "run_times": {"this_property": ["r²SCAN single point with electric field gradients, 2 runs (9 atoms, spin-polarised): 46 s (1,536 k-points) and 66 s (3,000 k-points) on 16 vCPUs (AMD EPYC).", "r²SCAN single point (9 atoms, 648 k-points, spin-polarised): 70 s on 4 vCPUs (AMD EPYC).", "Together these used 35 vCPU-minutes."]}}